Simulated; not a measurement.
{"formula": "Sr6PdPt", "space_group": "Amm2", "property": "Bader charges", "method": {"name": "r²SCAN+rVV10, with Bader's analysis of the density", "program": "our DFT code", "known_error": "In our tests on over 100 crystals, our DFT code's and VASP's mean charges of an element differed by 0.01 e in the median, and by about 0.3 e at most, in perchlorates, where our DFT code's match a calculation with all the electrons."}, "notes": ["Sites are numbered by element in the order of the structure's list, and are given only where an element's atoms differ by 0.05 e or more.", "A Bader charge is not an oxidation state: in a salt it's usually smaller, and in an alloy it also counts how the atoms share the space.", "Our own script averages the atoms' charges, and gives any maximum of the density on a bond between two like atoms of a non-metal or metalloid to those atoms.", "Electrons between the atoms, as in an electride, count as an atom's unless the density has a maximum there.", "The values leave out spin–orbit coupling."], "values": {"mean_charges_e": {"Sr": 0.82, "Pd": -2.39, "Pt": -2.55}, "charges_of_unlike_sites_e": {"Sr1": 0.79, "Sr2": 0.82, "Sr3": 0.79, "Sr4": 0.88}, "mean_basin_volumes_Å3": {"Sr": 33.5, "Pd": 51.5, "Pt": 51.7}}, "structure": {"cell": {"a": 10.134, "b": 4.281, "c": 14.021}, "sites": [["Sr", "2a", 0, 0, 0], ["Sr", "2b", 0.5, 0, 0.1706], ["Sr", "4c", 0.1827, 0, 0.7332], ["Sr", "4c", 0.3232, 0, 0.4334], ["Pd", "2a", 0, 0, 0.3416], ["Pt", "2b", 0.5, 0, 0.8247]], "relaxed_in": "r²SCAN+rVV10", "starting_structure": "a calculated one from the Open Quantum Materials Database"}, "ground_state": {"method": "r²SCAN+rVV10", "program": "our DFT code", "energy_above_hull_meV_per_atom": 19, "magnetic_order": "none"}, "run_times": {"this_property": ["Our DFT code, r²SCAN+rVV10 single point with Bader charges (8 atoms, 288 k-points): 20 s on 16 vCPUs (AMD EPYC)."]}}